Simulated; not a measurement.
{"formula": "V2Rh3Ir3", "space_group": "Pmmm", "property": "electric field gradients and quadrupole couplings", "method": {"name": "r²SCAN", "program": "dft", "known_error": "These runs use's own PAW data, which differ from the ground state's."}, "notes": ["The gradients are for atoms at rest. Vzz is the tensor's principal value of largest size. A coupling is the size of eQVzz/h, for the isotope's tabulated quadrupole moment Q (Stone, IAEA, INDC(NDS)-0833, 2021). A site's number counts its element's sites in the structure's order.", "Spin–orbit coupling is left out, which can move the gradients at and beside Ir. In our tests it moved some heavy elements' by next to nothing, and Bi's in Bi₂Se₃ by over half."], "caution": "Some of these results are doubtful; see the notes after them.", "structure": {"cell": {"a": 3.79, "b": 3.814, "c": 7.539}, "sites": [["V", "2q", 0, 0, 0.2499], ["Rh", "1e", 0, 0.5, 0], ["Rh", "2t", 0.5, 0.5, 0.2495], ["Ir", "1b", 0.5, 0, 0], ["Ir", "1d", 0.5, 0, 0.5], ["Ir", "1g", 0, 0.5, 0.5]], "relaxed_in": "r²SCAN", "starting_structure": "a calculated one from the Alexandria database"}, "values": {"sites": {"V": {"Vzz_1e21_V_per_m2": 0.5, "asymmetry": 0.93, "isotope": "51V", "quadrupole_coupling_size_MHz": 0.635, "highest_NQR_line_MHz": 0.123}, "Rh1": {"Vzz_1e21_V_per_m2": -2.38, "asymmetry": 0.87}, "Rh2": {"Vzz_1e21_V_per_m2": -1.93, "asymmetry": 0.32}, "Ir1": {"Vzz_1e21_V_per_m2": -5.97, "asymmetry": 0.01, "Vzz_axis": "along b", "isotope": "191Ir", "quadrupole_coupling_size_MHz": 118, "highest_NQR_line_MHz": 58.9}, "Ir2": {"Vzz_1e21_V_per_m2": -5.28, "asymmetry": 0.82, "Vzz_axis": "along b", "isotope": "191Ir", "quadrupole_coupling_size_MHz": 104, "highest_NQR_line_MHz": 57.7}, "Ir3": {"Vzz_1e21_V_per_m2": -4.29, "asymmetry": 0.64, "Vzz_axis": "along a", "isotope": "191Ir", "quadrupole_coupling_size_MHz": 84.7, "highest_NQR_line_MHz": 45.1}}}, "ground_state": {"method": "r²SCAN", "program": "dft", "energy_above_hull_meV_per_atom": 8, "magnetic_order": "none"}, "notes_on_the_results": {"notes": ["By Löwdin's projections in the DFT code, Ir1's d orbitals hold 7.89 electrons, and dxy + dx²−y² − (dxz + dyz)/2 − dz² is +0.01, with z along the axis of Vzz; Ir2's d orbitals hold 7.89 electrons, and dxy + dx²−y² − (dxz + dyz)/2 − dz² is +0.02, with z along the axis of Vzz; Ir3's d orbitals hold 7.88 electrons, and dxy + dx²−y² − (dxz + dyz)/2 − dz² is +0.02, with z along the axis of Vzz. These counts move charge from anions to cations, so they compare only between sites with like neighbours, and to about 0.03 electron. A positive imbalance makes Vzz more positive, but uneven p orbitals, which aren't counted, often outweigh it.", "The gradient at Ir1, Ir2 and Ir3 is less sure than the known error says.", "At V, Rh1 and Rh2, a coarser mesh of k-points may change the gradient by up to a quarter, or by 0.04 × 10²¹ V/m² where it is small.", "Where the asymmetry is near 1, Vzz's sign and axis say little."]}, "run_times": {"this_property": ["r²SCAN single point with electric field gradients (8 atoms, 3,600 k-points): 3.7 min on 4 vCPUs (Intel Xeon).", "r²SCAN single point with electric field gradients on a coarser k-mesh as a check (8 atoms, 1,690 k-points): 42 s on 4 vCPUs (Intel Xeon).", "r²SCAN single point (8 atoms, 800 k-points): 35 s on 4 vCPUs (Intel Xeon).", "Together these used 20 vCPU-minutes."]}}